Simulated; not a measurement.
{"formula": "HfRuRhZn", "space_group": "Pmmm", "property": "Mössbauer parameters", "of": {"nucleus": "99Ru"}, "method": {"name": "r²SCAN", "program": "dft", "known_error": "In our tests its isomer shifts missed 11 measured ones by 0.06 mm/s on average, of a range of 1.9."}, "notes": ["The parameters are for atoms at rest. Velocities are for the γ ray of 89.4 keV. The coupling is eQVzz, for the excited level's tabulated quadrupole moment Q of +231 mb (Stone, IAEA, INDC(NDS)-0833, 2021).", "The isomer shift is against Ru metal, from the density at the nucleus by a straight line that is fitted to the measured shifts of 11 sites. Four of those are complex ions, which we calculated in salts of our own choice. We haven't compared this nucleus's calculated couplings with measured ones.", "Spin–orbit coupling is left out, which can move the gradients at and beside Hf. In our tests it moved some heavy elements' by next to nothing, and Bi's in Bi₂Se₃ by over half."], "structure": {"cell": {"a": 3.309, "b": 4.256, "c": 4.264}, "sites": [["Hf", "1a", 0, 0, 0], ["Ru", "1f", 0.5, 0.5, 0], ["Rh", "1d", 0.5, 0, 0.5], ["Zn", "1g", 0, 0.5, 0.5]], "relaxed_in": "r²SCAN", "starting_structure": "a calculated one from the Alexandria database"}, "values": {"sites": {"Ru": {"isomer_shift_mm_per_s": -0.36, "quadrupole_coupling_mm_per_s": -0.57, "Vzz_1e21_V_per_m2": -7.39, "asymmetry": 0.12, "Vzz_axis": "along c"}}}, "ground_state": {"method": "r²SCAN", "program": "dft", "energy_above_hull_meV_per_atom": 48, "magnetic_order": "none"}, "notes_on_the_results": {"notes": ["By Löwdin's projections, Ru's d orbitals hold 7.65 electrons, and dxy + dx²−y² − (dxz + dyz)/2 − dz² is −0.10, with z along the axis of Vzz. These counts move charge from anions to cations, so they compare only between sites with like neighbours, and to about 0.03 electron. A positive imbalance makes Vzz more positive, but uneven p orbitals, which aren't counted, often outweigh it."]}, "run_times": {"this_property": ["r²SCAN single point with electric field gradients, 2 runs (4 atoms): 19 s (6,552 k-points) and 38 s (16,416 k-points) on 16 vCPUs (AMD EPYC).", "r²SCAN single point (4 atoms, 3,388 k-points): 43 s on 4 vCPUs (AMD EPYC).", "Together these used 18 vCPU-minutes."]}}